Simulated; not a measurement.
{"formula": "CaCuO2", "space_group": "Cmmm", "property": "magnetic ground state among collinear orders", "method": {"name": "r²SCAN+U (U = 3 eV on Cu)", "program": "dft", "known_error": "It can choose the wrong order, or give one to a crystal that really has none, and on three antiferromagnets of divalent Cu in our tests, r²SCAN with a U made the strongest coupling 1.3 to 1.9 times the measured one. Its competing phases and elements may have used any of our builds. Put on one zero, their energies agreed within 0.13 meV per atom in nine of ten, but about one magnetic run in fifty ended in another state."}, "notes": ["The moments are spins alone, and a site's is that within a sphere whose radius is about 0.4 of its atom's shortest bond.", "A label such as Cu1 counts that element's sites, in the structure's order.", "In our tests on ten oxides and oxychlorides of divalent Cu, the gap in r²SCAN with a U missed measured ones by 0.4 eV on average, and was from 1.0 too narrow to 0.4 too wide."], "caution": "Some of these results are doubtful; see the notes after them.", "structure": {"cell": {"a": 6.582, "b": 9.274, "c": 3.133}, "sites": [["Ca", "4e", 0.25, 0.25, 0], ["Cu", "2c", 0.5, 0, 0.5], ["Cu", "2d", 0, 0, 0.5], ["O", "4g", 0.1955, 0, 0], ["O", "4j", 0, 0.2983, 0.5]], "relaxed_in": "r²SCAN+U (U = 3 eV on Cu)", "starting_structure": "a calculated one from the Materials Project"}, "values": {"magnetic_order": "antiferromagnetic", "kind_of_order_is_decided_in_this_method": true, "net_moment_μB_per_formula_unit": 0.0, "site_moments_μB": {"Cu1": [0.57, -0.57], "Cu2": [0.59, -0.59], "O2": [0.04, -0.04]}, "list_of_orders": [{"order": "the ground state's order (spins opposed in all of the Cu1–Cu1 pairs at 3.14 Å, none of the Cu1–Cu2 pairs at 3.29 Å and none at 4.64 Å)", "energy_meV_per_magnetic_atom": -70}, {"order": "spins opposed in none of the Cu1–Cu1 pairs at 3.14 Å, all of the Cu1–Cu2 pairs at 3.29 Å and none at 4.64 Å", "energy_meV_per_magnetic_atom": -66}, {"order": "spins opposed in all of the Cu1–Cu1 pairs at 3.14 Å, none of the Cu1–Cu2 pairs at 3.29 Å and all at 4.64 Å", "energy_meV_per_magnetic_atom": -66}, {"order": "parallel spins", "energy_meV_per_magnetic_atom": 0}]}, "ground_state": {"method": "r²SCAN+U", "program": "dft", "energy_above_hull_meV_per_atom": 89}, "notes_on_the_results": {"notes": ["By their coarse meshes of k-points, the list's energies can be several meV off.", "Another structure of this formula, one from the Materials Project in space group P4/mmm, lies 76 meV per atom below the crystal.", "Spins are opposed in all of the Cu1–Cu1 pairs at 3.13 Å and in all of the Cu2–Cu2 pairs at 3.13 Å. The spins form alternating (001) layers, 3.1 Å apart.", "This is the lowest state found from 12 collinear starts. The list's distances and energies, per Cu, are from rougher runs with fewer k-points, on the structure relaxed from parallel spins. With the two compared states relaxed and with the full k-points, this state lies 71 meV per Cu below parallel spins. The list leaves out further states, from −60 up.", "The electrons with a U may settle in several states, and this is the lowest that a search found in this cell."]}}